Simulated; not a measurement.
{"formula": "Tl2WF6", "space_group": "P2_1/c", "property": "Bader charges", "method": {"name": "r²SCAN+U (U = 3 eV on W), with Bader's analysis of the density", "program": "our DFT code", "known_error": "In our tests on over 100 crystals, our DFT code's and VASP's mean charges of an element differed by 0.01 e in the median, and by about 0.3 e at most, in perchlorates, where our DFT code's match a calculation with all the electrons."}, "notes": ["A Bader charge is not an oxidation state: in a salt it's usually smaller, and in an alloy it also counts how the atoms share the space.", "Our own script averages the atoms' charges, and gives any maximum of the density on a bond between two like atoms of a non-metal or metalloid to those atoms.", "The values leave out spin–orbit coupling.", "The remaining notes are on the crystal's structure and ground state.", "The gap in r²SCAN+U may be too narrow, but a U on Mo or W can also open a gap in a crystal that is really a metal.", "The magnetic orders were compared without spin–orbit coupling, which is strong on W, and can change which is lowest.", "r²SCAN+U can choose the wrong magnetic order, or give one to a crystal that really has none."], "caution": "The crystal's structure or ground state is in some doubt; see the notes after the results.", "values": {"mean_charges_e": {"Tl": 0.91, "W": 2.72, "F": -0.76}, "mean_basin_volumes_Å3": {"Tl": 29.9, "W": 11.2, "F": 16.0}}, "structure": {"cell": {"a": 6.219, "b": 7.797, "c": 7.965, "beta": 118.02}, "sites": [["Tl", "4e", 0.3186, 0.0622, 0.6883], ["W", "2a", 0, 0, 0], ["F", "4e", 0.1052, 0.0437, 0.2689], ["F", "4e", 0.1878, 0.7132, 0.5674], ["F", "4e", 0.3071, 0.1161, 0.0242]], "relaxed_in": "r²SCAN+U (U = 3 eV on W)", "starting_structure": "a calculated one from the Alexandria database"}, "ground_state": {"method": "r²SCAN+U", "program": "our DFT code", "energy_above_hull_meV_per_atom": 0, "magnetic_order": "ferromagnetic", "kind_of_order_is_decided_in_this_method": false}, "notes_on_the_results": {"notes": ["The remaining notes are on the crystal's structure and ground state.", "The lowest calculated mixture of competing phases rests on the fitted energy of W, with which that metal's compounds are usually off by 0.1 eV for each of its atoms, and seldom by over 0.3. Alloys and other metal-rich compounds of W are left out in r²SCAN+U, and one of them might lower the mixture.", "The magnetic order is undecided, since the lowest states are too close to rank with confidence.", "The gap depends on the order: in r²SCAN+U and on the same k-points, another state, with opposed spins and no net moment, has a gap that is 0.06 eV wider."]}, "run_times": {"this_property": ["Our DFT code, r²SCAN+U single point with Bader charges (18 atoms, 120 k-points, spin-polarised): 23 s on 16 vCPUs (AMD EPYC)."]}}